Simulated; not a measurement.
{"formula": "Sc4GeTe3", "space_group": "I4/mmm", "property": "surface energy and work function", "of": {"face": "(1 0 1)", "terminations": ["Te, with Sc at 0.13 Å beneath it as cut", "ScTe, with Te at 1.30 Å beneath it as cut"]}, "method": {"name": "r²SCAN on a slab", "program": "dft", "known_error": "In our r²SCAN tests, work functions were 0.2 eV too low on average and up to 0.7 (37 faces of 16 crystals), and five elements' mean surface energies within 21% of measurement; compounds' are untested."}, "notes": ["The surface stress is rough: in our test on one face of a metal, it went from 0.8 to 1.9 N/m with the mesh and the thickness.", "The cut breaks 13.2 Sc–Te (2.89 to 3.23 Å) and 2.6 Sc–Ge (2.89 Å) bonds per nm², for the two new faces together.", "The slab's two sides differ, so its energy and stress are their means, and any pair of numbers is in the order of the terminations.", "The slab is bare and stoichiometric. A learned potential (PET-OMat) chose its cut and starting positions, from which r²SCAN relaxed it, with its middle held. A reconstruction may have been missed, and no other thickness was tried.", "The values leave out spin–orbit coupling."], "caution": "The crystal's structure or ground state is in some doubt; see the notes after the results.", "values": {"mean_surface_energy_J_per_m2": 0.63, "work_function_eV": [3.35, 3.31], "mean_tensile_surface_stress_averaged_over_directions_N_per_m": 1.2, "outer_atoms_move_out_from_slab_middle_A": [{"Te": 0.24}, {"Sc": -0.49, "Te": 0.13}]}, "structure": {"cell": {"a": 5.779, "c": 11.743}, "sites": [["Sc", "4c", 0, 0.5, 0], ["Sc", "4e", 0, 0, 0.2252], ["Ge", "2a", 0, 0, 0], ["Te", "2b", 0, 0, 0.5], ["Te", "4d", 0, 0.5, 0.25]], "relaxed_in": "r²SCAN", "starting_structure": "a calculated one from the Alexandria database", "slab": {"atoms": 24, "thickness_A": 15.6, "surface_cell": {"a": 5.78, "b": 7.15, "gamma": 113.8}}}, "ground_state": {"method": "r²SCAN", "program": "dft", "energy_above_hull_meV_per_atom": 49, "magnetic_order": "none"}, "notes_on_the_results": {"notes": ["Another cut of this face gives 0.62 J/m².", "The remaining notes are on the crystal's structure and ground state.", "Another structure of this formula, one from Alexandria in space group Cmmm, lies 34 meV per atom below the crystal."]}, "run_times": {"this_property": ["The learned potential PET-OMat, first guess at the structure, which DFT may not use (8 atoms): 9 s on 4 vCPUs (AMD EPYC).", "The learned potential PET-OMat, screening and relaxations of candidate slabs, 3 runs (at most 112 atoms): from 45 s (1 face) to 3.5 min (12 faces) on 16 vCPUs (AMD EPYC), summing to 5.0 min.", "r²SCAN relaxation in a fixed cell, 4 runs (cell with vacuum): from 29 s (24 atoms, 49 k-points, 5 steps) to 2.0 min (48 atoms, 21 k-points, 5 steps) on 16 vCPUs, summing to 3.9 min.", "r²SCAN single point, 7 runs: from 20 s (32 atoms, 50 k-points, cell with vacuum) to 69 s (48 atoms, 50 k-points, cell with vacuum) on 16 vCPUs, summing to 4.6 min.", "r²SCAN single point (8 atoms, 1,200 k-points): 90 s on 4 vCPUs (Intel Xeon).", "Together these used 3.7 vCPU-hours.", "These runs were for 4 cuts of its faces together."]}}